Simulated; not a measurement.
{"formula": "RuPdCuGe", "space_group": "F-43m", "property": "orbital make-up of the electronic states", "method": {"name": "r²SCAN, with Löwdin's projections of the states", "program": "our DFT code", "known_error": "In our tests on 61 crystals, our DFT code and VASP agreed within 0.05 eV on a centre and 1 point on a share nine times in ten, but another choice of orbitals often changes a share by 10 to 60% of itself, and typically moves a centre by 0.1 eV, or by 0.3 for an early metal's d and 0.7 for a metal's p."}, "notes": ["Our DFT code projects the states on free atoms' orbitals, made orthogonal by Löwdin's method, and our own script averages over energy, so counts and shares are approximate.", "A shell's centre is the mean energy of the middle 80% of its filled states, over all its element's atoms, and its marks are the means around their 10% and 90% points. Its count includes its share of the bonds, so a formally empty shell has one too.", "Energies are from the Fermi level, and states are counted down to −12 eV, or −17 for Ge 4s and Ge 4p. A shell may have gaps between its marks, so its centre is a mean and needn't be a level. Weight in a distant band can pull a mark far out, and the centre too.", "Densities of states are of both spins, and are converged to about 5%, except beside narrow peaks and in dips. Those at the Fermi level are averaged over about 0.1 eV, so beside a steep edge they take in its tail.", "The rest of the states lies in shells that aren't named, such as most elements' outer s, or in no orbital, as between the atoms. Most metals' empty p shells aren't projected on, so their neighbours' counts and shares take in part of that weight."], "values": {"filled_shells": {"Ru 4d": {"electrons_per_atom": 7.6, "centre_eV": -2.26, "lower_mark_eV": -5.3, "upper_mark_eV": -0.4}, "Pd 4d": {"electrons_per_atom": 9.3, "centre_eV": -3.82, "lower_mark_eV": -5.7, "upper_mark_eV": -1.6}, "Cu 3d": {"electrons_per_atom": 9.7, "centre_eV": -2.72, "lower_mark_eV": -4.4, "upper_mark_eV": -1.3}, "Ge 4s": {"electrons_per_atom": 1.4, "centre_eV": -9.77, "lower_mark_eV": -10.9, "upper_mark_eV": -3.9}, "Ge 4p": {"electrons_per_atom": 2.8, "centre_eV": -4.61, "lower_mark_eV": -6.7, "upper_mark_eV": -1.6}}, "states_at_the_fermi_level_per_eV_per_atom": 0.42, "mean_states_per_eV_per_atom_in_ranges_from_the_fermi_level": {"−1.5 to 0 eV": 0.89, "−0.3 to 0 eV": 0.55, "0 to 0.3 eV": 0.29, "0 to 1.5 eV": 0.41}, "shares_at_the_fermi_level_percent": {"Ru 4d": 60, "Pd 4d": 15, "Cu 3d": 10, "Ge 4p": 6, "Ge 4s": 1, "the rest": 7}, "states_at_the_fermi_level_per_eV_per_atom_of_its_element": {"Ru 4d": 1.0, "Pd 4d": 0.24, "Cu 3d": 0.17, "Ge 4s": 0.016, "Ge 4p": 0.11}}, "structure": {"cell": {"a": 5.976}, "sites": [["Ru", "4a", 0, 0, 0], ["Pd", "4b", 0.5, 0.5, 0.5], ["Cu", "4c", 0.25, 0.25, 0.25], ["Ge", "4d", 0.75, 0.75, 0.75]], "relaxed_in": "r²SCAN", "starting_structure": "a calculated one from the Alexandria database"}, "ground_state": {"method": "r²SCAN", "program": "our DFT code", "energy_above_hull_meV_per_atom": 96, "magnetic_order": "none"}, "notes_on_the_results": {"notes": ["Within 1.5 eV of the Fermi level the density of states, per eV and atom and averaged over about 0.1 eV, is highest (1.53) at −0.85 eV. It stays above half of that from −1.13 to −0.28 eV. Within 1.5 eV of the Fermi level it is lowest (0.21) at +0.30 eV."]}, "run_times": {"this_property": ["Our DFT code, r²SCAN single point with density of states (4 atoms, 10×10×10 k-mesh, 19×19×19 k-mesh for the density of states): 41 s on 4 vCPUs (Intel Xeon)."]}}